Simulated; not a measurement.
{"formula": "CsBiNb2O7", "space_group": "Pmc2_1", "property": "spin–orbit splittings at the band edges", "method": {"name": "r²SCAN with spin–orbit coupling", "program": "dft", "known_error": "In our tests on 11 semiconductors with no atom heavier than tellurium, r²SCAN's split-off energies were typically 5% under the measured ones (in Carrier and Wei, arXiv:cond-mat/0403409), while its gaps are usually too narrow, and its spin splittings have had only one test against measurement (Sakano et al., arXiv:1205.3005)."}, "notes": ["The bands, and so the gap, were made self-consistent with spin–orbit coupling, with no atom moved.", "Coordinates of k are in the reciprocal axes of the conventional cell."], "values": {"r²SCAN_gap_without_the_coupling_eV": 3.05, "r²SCAN_gap_with_the_coupling_eV": 3.04, "valence_top_at": "near k = (0, 0.27, 0)", "conduction_bottom_at": "zone-boundary point k = (0.5, 0, 0)", "valence_spin_splitting_meV": 15, "conduction_spin_splitting_meV": 0, "conduction_spin_splitting_coefficient_α_eV_Å": 0.1}, "structure": {"cell": {"a": 11.539, "b": 5.417, "c": 5.495}, "sites": [["Cs", "2a", 0, 0.2426, 0], ["Bi", "2b", 0.5, 0.223, 0.0585], ["Nb", "4c", 0.2932, 0.2543, 0.4933], ["O", "2b", 0.5, 0.1773, 0.4547], ["O", "4c", 0.1409, 0.2752, 0.4968], ["O", "4c", 0.3169, 0.0547, 0.1737], ["O", "4c", 0.3409, 0.4664, 0.7626]], "relaxed_in": "r²SCAN", "starting_structure": "a calculated one from the Materials Project"}, "ground_state": {"method": "r²SCAN", "program": "dft", "energy_above_hull_meV_per_atom": 0, "magnetic_order": "none"}, "notes_on_the_results": {"notes": ["Without the coupling, neither edge is a threefold level that lies clear of the other bands, so no split-off energy is given.", "Spins at the valence edge: the band's two branches lie 15 meV apart, with their spins along [1 0 0]. The edge is a valley away from the k-points at which time reversal makes them meet, so it has no linear coefficient.", "Spins at the conduction edge: the band's two branches lie within 1 meV of each other. Near the zone-boundary point k = (0.5, 0, 0) they part by 2αk, with a linear coefficient α of 0.10 eV Å along [0 1 0] and next to nothing across it. The spins keep mostly to one axis, along [1 0 0]. Their component along it makes up 100% of their squared length, with each direction of k weighted by its splitting squared. Rashba's pattern makes up 50% of the spins' squared length, with the same weights.", "The remaining notes are on the crystal's structure and ground state.", "Without spin–orbit coupling, a wide gap in r²SCAN of an oxide of Bi is typically within about 10% of the measured edge of absorption."]}, "run_times": {"this_property": ["r²SCAN+SOC single point with band energies (22 atoms, 36 k-points, with a search for the band edges over many further k-points): 2.0 min on 16 vCPUs (AMD EPYC)."]}}